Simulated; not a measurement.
{"property": "hyperfine couplings of a paramagnetic defect, as ESR and ENDOR would see them", "host": "bixbyite In₂O₃", "formula": "In2O3", "defect": "Sn on a site of In next to Zn on a site of In", "symbol": "Sn_In–Zn_In", "charge": 1, "spin_S": "1/2", "lies_on": "site 2 of In's 2 kinds (6 O at a mean 2.19 Å in the crystal) and site 2 of In's 2 kinds (6 O at a mean 2.19 Å in the crystal)", "method": "Every coupling is calculated by DFT, and not measured, in the plane-wave PAW program VASP 6.6.1 (a patched build), with the tensors as in Szász, Hornos, Marsman and Gali (Phys. Rev. B 88, 075202). Each is under its method's name: the screened hybrid HSE06; DD-PBE0, an unscreened hybrid with a share of 1/ε∞ = 0.232 of exact exchange (with ε∞ from r²SCAN in our DFT code); the meta-GGA r²SCAN; or the GGA PBEsol. With less exact exchange a trapped carrier tends to spread further. The cell has 160 sites, on r²SCAN's lattice from our DFT code, with the Γ point alone, a cutoff of 400 eV and the PAW files In_d, O, Sn_d_GW and Zn_GW. The starting structure and the spin came from an earlier search over sites, shapes and spins, in r²SCAN and HSE06 in our DFT code. HSE06 relaxed it at that spin, aiming at forces under 0.05 eV/Å. Each method was then made self-consistent at that one structure and spin, from HSE06's orbitals. The contact term includes VASP's perturbative term for the core's polarisation at O, which VASP finds with a GGA's potential in every method. It leaves out the frozen core's polarisation at In, Sn and Zn. The calculation is scalar-relativistic, with no spin–orbit coupling, and so has no g shift and no orbital term. It has no vibrations either. Nuclear spins, moments and abundances are from EasySpin's table, after Stone (IAEA INDC(NDS)-0658 and 0650). For Zn the quadrupole moment is from Stone's later table (INDC(NDS)-0833).", "lab_check": "For nuclei other than transition-metal guests' own, the method passed its check against 73 measured couplings of 45 centres: HSE06's median error in a coupling's size was 7%, with 65 within 30%. DD-PBE0's was 7%, r²SCAN's 10% and PBEsol's 19%. HSE06's median error in 16 measured quadrupole couplings' sizes was 8%, and 58 of 71 centres had the point group of their source's model. Signs weren't checked, and many of the measured values were read from abstracts or from others' tables. Another 8 measured centres have no finished calculation.", "known_error": "In tests in HSE06 on a few centres, the largest coupling of the atom with the most spin changed by up to 7% in a cell twice as large (5 centres, in SiC, AlN, Si₃N₄ and HfO₂), by up to 3% with a higher cutoff and finer grids (9 centres), and by under 1% when relaxed further (10). In the first two of those tests, weaker couplings changed by up to 11% and 6%. All of those were at the Γ point. For five more centres in smaller cells of InGaZnO₄, In₂O₃ and ZnO, three of them at a mean-value point, the higher cutoff and finer grids changed none by over 4%. In narrower gaps the spin reaches further, and the errors are larger: for Se⁺ in Si, in PBEsol, 512 sites on a mesh changed the nearest Si's coupling by about 20%, and a weaker one by over a factor of two. Each PAW file was tested on a few small radicals or free ions, against all-electron X2C in PySCF in the same functional, with the coupling's operator by our own code. Each isotope below has VASP's error in a for the worst test with s-like spin, and for the worst with pure p or d spin, whose a comes from polarisation alone, where there was such a test. Those errors are percentages of the all-electron HSE06 value, and a positive one lies on the side away from zero. With p or d spin, much of r²SCAN's and PBEsol's difference from HSE06 in a is this error in the core's treatment, so b and the atoms' spins compare the functionals more fairly. The field gradients weren't tested in that way. Quadrupole couplings of B, Zn, Ga, Ge and In may be somewhat off. Searching 61 defects again, with three times the random moves, found a lower state at 7 of their 183 stable charges (4%).", "definitions": "Couplings are for H = S·A·I, with the state's whole spin S, and include the sign of the isotope's magnetic moment. The isotropic part a is the contact term. The axial part b is half of the dipolar principal value of largest size, so an axial tensor has a + 2b along its axis and a − b across it. At g = 2, 28.0 MHz splits a line by 1 mT. Vzz is the electric field gradient's principal value of largest size, and η is |Vxx − Vyy|/|Vzz|. In the methods other than HSE06, b and Vzz are from the principal values whose axes lie nearest to HSE06's. An atom's spin is the net spin, in electrons, of all the space that is nearer to it than to any other atom, so a vacancy's is shared among its neighbours. The parts by angular momentum are those within its PAW sphere, which misses much of a diffuse orbital and can take in some of a neighbour's. Places are in Å from the defect's middle. They and the axes are in the Cartesian frame of the primitive cell below. A small v is a vacancy.", "notes": ["The search met a lower state, at this charge or another, in which the host had rearranged further or another defect had formed. That state wasn't taken as a start."], "structure_in_HSE06": {"in_words": "One Sn lies on a 6-fold site of In, with 6 O at 2.06 to 2.14 Å. One Zn lies on a 6-fold site of In, with 5 O at 2.01 to 2.31 Å. Those two atoms are 3.26 Å apart.", "atoms_as_element_x_y_z_spin": ["Sn 0.11 1.05 1.24 0.00", "Zn -0.11 -1.05 -1.24 0.00", "O 1.26 -0.12 -0.10 0.00", "O 1.19 -2.09 -2.40 0.04", "O -1.40 0.41 -0.01 0.00", "O 1.17 2.56 0.33 0.00", "O -0.96 2.55 2.18 0.00", "O 1.61 0.38 2.55 0.00", "O -1.00 0.13 -2.78 0.02", "O -1.03 -0.14 2.62 0.00", "O -0.99 -2.42 0.15 0.03", "O -1.59 -2.75 -2.60 0.82"]}, "spin_on_all_atoms_by_element": {"HSE06": {"In": -0.03, "O": 1.02, "Sn": 0.0, "Zn": 0.0}, "DD-PBE0": {"In": -0.02, "O": 1.02, "Sn": 0.0, "Zn": 0.0}, "r²SCAN": {"In": -0.03, "O": 1.02, "Sn": 0.0, "Zn": 0.01}, "PBEsol": {"In": -0.02, "O": 1.0, "Sn": 0.0, "Zn": 0.02}}, "isotopes": {"⁶⁷Zn": {"I": "5/2", "γ/2π_MHz/T": 2.669, "Q_barn": 0.122, "natural_abundance_percent": 4.1, "tests_on_radicals": {"with s-like spin": {"all_electron_a_in_HSE06_MHz": 577, "VASP's_error_percent": {"HSE06": -2, "r²SCAN": -1, "PBEsol": 0}}, "VASP's_error_in_b_in_HSE06_percent": 3}}, "¹¹⁹Sn": {"I": "1/2", "γ/2π_MHz/T": -15.966, "natural_abundance_percent": 8.59, "tests_on_radicals": {"with s-like spin": {"all_electron_a_in_HSE06_MHz": -4108, "VASP's_error_percent": {"HSE06": -2, "r²SCAN": -3, "PBEsol": 4}}, "with pure p spin": {"all_electron_a_in_HSE06_MHz": -1134, "VASP's_error_percent": {"HSE06": -9, "r²SCAN": -22, "PBEsol": 8}}, "VASP's_error_in_b_in_HSE06_percent": 0}}, "¹⁷O": {"I": "5/2", "γ/2π_MHz/T": -5.774, "Q_barn": -0.0256, "natural_abundance_percent": 0.038, "tests_on_radicals": {"with s-like spin": {"all_electron_a_in_HSE06_MHz": -275, "VASP's_error_percent": {"HSE06": 3, "r²SCAN": 15, "PBEsol": 6}}, "with pure p spin": {"all_electron_a_in_HSE06_MHz": -58.8, "VASP's_error_percent": {"HSE06": 5, "r²SCAN": 69, "PBEsol": 19}}, "VASP's_error_in_b_in_HSE06_percent": 2}}, "¹¹⁵In": {"I": "9/2", "γ/2π_MHz/T": 9.386, "Q_barn": 0.77, "natural_abundance_percent": 95.71, "tests_on_radicals": {"with s-like spin": {"all_electron_a_in_HSE06_MHz": 3007, "VASP's_error_percent": {"HSE06": -3, "r²SCAN": 0, "PBEsol": 1}}, "with pure p spin": {"all_electron_a_in_HSE06_MHz": -489, "VASP's_error_percent": {"HSE06": -3, "r²SCAN": 2, "PBEsol": -2}}, "VASP's_error_in_b_in_HSE06_percent": 0}}}, "about_the_shells": "No symmetry was imposed on the runs. The approximate point group has those of the crystal's operations that keep the nearby atoms within 0.07 Å (0.2 Å in a flexible network, if its bonds match), and the main spins and their couplings within 15%, in HSE06 or on a mesh if one was run. Spins and tensors are averaged over it, since the supercell and its k-point often have less symmetry than the defect. Where they split like nuclei by more than that, the group found is too low. A shell is the nuclei of one element that lie about as far from the defect's middle and whose principal values match within about 5% of the largest, by symmetry or by chance. Its values are their mean, and its place, neighbours and axis are those of one of them. Only the defect's own atoms, those with the most spin and the most strongly coupled are given, and none that lies nearly as close to the defect's image in the next cell. The values are for one frozen structure, whose spin can be gathered on fewer atoms than ESR finds. A real centre that hops or tunnels between like distortions shows their average, and one on another of the host's sites may differ.", "approximate_point_group": "C1", "shells": [{"nucleus": "⁶⁷Zn", "count": 1, "role": "the defect's own", "place_Å": "-0.11 -1.05 -1.24", "from_the_nearest_atom_with_the_most_spin_Å": 2.63, "neighbours": "4 O at 2.01 to 2.15 Å", "spin_on_each_atom": {"HSE06": 0.002, "DD-PBE0": 0.002, "r²SCAN": 0.01, "PBEsol": 0.019}, "spin_in_its_sphere_in_HSE06": {"s": -0.005, "p": -0.004, "d": 0.012}, "isotropic_a_MHz": {"HSE06": -18.8, "DD-PBE0": -18.7, "r²SCAN": -19.3, "PBEsol": -12.5}, "axial_b_MHz": {"HSE06": 1.24, "DD-PBE0": 1.29, "r²SCAN": 2.15, "PBEsol": 2.78}, "principal_values_in_HSE06_MHz": [-20.4, -19.7, -16.3], "axis_of_b_in_HSE06": "0.67 0.56 0.49", "quadrupole_coupling_eQVzz/h_MHz": {"HSE06": -7.92, "DD-PBE0": -7.96, "r²SCAN": -7.88, "PBEsol": -7.32}, "η_in_HSE06": 0.98}, {"nucleus": "¹¹⁹Sn", "count": 1, "role": "the defect's own", "place_Å": "0.11 1.05 1.24", "from_the_nearest_atom_with_the_most_spin_Å": 5.67, "neighbours": "6 O at 2.06 to 2.14 Å", "spin_on_each_atom": {"HSE06": 0.0, "DD-PBE0": 0.0, "r²SCAN": 0.0, "PBEsol": 0.0}, "isotropic_a_MHz": {"HSE06": 1.61, "DD-PBE0": 1.72, "r²SCAN": 5.53, "PBEsol": 11.2}, "axial_b_MHz": {"HSE06": -0.15, "DD-PBE0": -0.15, "r²SCAN": -0.12, "PBEsol": -0.01}, "principal_values_in_HSE06_MHz": [1.79, 1.73, 1.31], "axis_of_b_in_HSE06": "0.30 0.67 0.68"}, {"nucleus": "¹⁷O", "count": 1, "role": "the one with the most spin in HSE06", "place_Å": "-1.59 -2.75 -2.60", "neighbours": "3 In at 2.17 to 2.27 Å", "spin_on_each_atom": {"HSE06": 0.819, "DD-PBE0": 0.81, "r²SCAN": 0.698, "PBEsol": 0.551}, "spin_in_its_sphere_in_HSE06": {"s": 0.012, "p": 0.664}, "isotropic_a_MHz": {"HSE06": -47.3, "DD-PBE0": -45.5, "r²SCAN": -85.8, "PBEsol": -24.9}, "core's_part_of_a_in_HSE06_MHz": 106, "axial_b_MHz": {"HSE06": -122, "DD-PBE0": -121, "r²SCAN": -106, "PBEsol": -81.2}, "principal_values_in_HSE06_MHz": [-291, 74.9, 74.3], "axis_of_b_in_HSE06": "0.63 0.64 0.45", "quadrupole_coupling_eQVzz/h_MHz": {"HSE06": -13.0, "DD-PBE0": -12.9, "r²SCAN": -10.5, "PBEsol": -7.03}, "η_in_HSE06": 0.06}, {"nucleus": "¹¹⁵In", "count": 1, "place_Å": "-2.45 -3.69 -0.85", "from_the_nearest_atom_with_the_most_spin_Å": 2.17, "neighbours": "6 O at 2.15 to 2.19 Å", "spin_on_each_atom": {"HSE06": -0.009, "DD-PBE0": -0.009, "r²SCAN": -0.009, "PBEsol": -0.007}, "spin_in_its_sphere_in_HSE06": {"s": -0.005, "p": -0.007, "d": -0.001}, "isotropic_a_MHz": {"HSE06": -119, "DD-PBE0": -118, "r²SCAN": -119, "PBEsol": -107}, "axial_b_MHz": {"HSE06": -3.3, "DD-PBE0": -3.3, "r²SCAN": -3.33, "PBEsol": -2.3}, "principal_values_in_HSE06_MHz": [-125, -117, -114], "axis_of_b_in_HSE06": "-0.06 -0.07 1.00", "quadrupole_coupling_eQVzz/h_MHz": {"HSE06": -105, "DD-PBE0": -105, "r²SCAN": -95.5, "PBEsol": -95.5}, "η_in_HSE06": 0.17}, {"nucleus": "¹¹⁵In", "count": 1, "place_Å": "0.17 -3.34 -3.89", "from_the_nearest_atom_with_the_most_spin_Å": 2.26, "neighbours": "6 O at 2.12 to 2.26 Å", "spin_on_each_atom": {"HSE06": -0.006, "DD-PBE0": -0.006, "r²SCAN": -0.006, "PBEsol": -0.005}, "spin_in_its_sphere_in_HSE06": {"s": -0.003, "p": -0.005, "d": -0.001}, "isotropic_a_MHz": {"HSE06": -59.4, "DD-PBE0": -58.4, "r²SCAN": -58.6, "PBEsol": -58.0}, "axial_b_MHz": {"HSE06": -2.29, "DD-PBE0": -2.25, "r²SCAN": -2.31, "PBEsol": -1.88}, "principal_values_in_HSE06_MHz": [-63.9, -58.2, -56.0], "axis_of_b_in_HSE06": "-0.58 0.31 0.75", "quadrupole_coupling_eQVzz/h_MHz": {"HSE06": 170, "DD-PBE0": 169, "r²SCAN": 151, "PBEsol": 139}, "η_in_HSE06": 0.53}, {"nucleus": "¹¹⁵In", "count": 1, "place_Å": "-2.42 -1.06 -3.87", "from_the_nearest_atom_with_the_most_spin_Å": 2.27, "neighbours": "6 O at 2.15 to 2.27 Å", "spin_on_each_atom": {"HSE06": -0.005, "DD-PBE0": -0.005, "r²SCAN": -0.005, "PBEsol": -0.004}, "spin_in_its_sphere_in_HSE06": {"s": -0.002, "p": -0.004, "d": -0.001}, "isotropic_a_MHz": {"HSE06": -57.5, "DD-PBE0": -56.5, "r²SCAN": -58.7, "PBEsol": -61.2}, "axial_b_MHz": {"HSE06": -1.87, "DD-PBE0": -1.84, "r²SCAN": -1.91, "PBEsol": -1.57}, "principal_values_in_HSE06_MHz": [-61.3, -56.6, -54.6], "axis_of_b_in_HSE06": "-0.24 0.73 -0.63", "quadrupole_coupling_eQVzz/h_MHz": {"HSE06": 171, "DD-PBE0": 171, "r²SCAN": 156, "PBEsol": 155}, "η_in_HSE06": 0.36}, {"nucleus": "¹¹⁵In", "count": 1, "place_Å": "-4.63 -6.21 -1.29", "from_the_nearest_atom_with_the_most_spin_Å": 4.79, "neighbours": "6 O at 2.12 to 2.29 Å", "spin_on_each_atom": {"HSE06": 0.0, "DD-PBE0": 0.0, "r²SCAN": 0.0, "PBEsol": 0.002}, "spin_in_its_sphere_in_HSE06": {"s": -0.002, "d": 0.002}, "isotropic_a_MHz": {"HSE06": -43.4, "DD-PBE0": -43.7, "r²SCAN": -64.7, "PBEsol": -62.1}, "axial_b_MHz": {"HSE06": 1.47, "DD-PBE0": 1.58, "r²SCAN": 2.07, "PBEsol": 2.78}, "principal_values_in_HSE06_MHz": [-45.0, -44.8, -40.5], "axis_of_b_in_HSE06": "0.63 0.60 -0.49", "quadrupole_coupling_eQVzz/h_MHz": {"HSE06": -108, "DD-PBE0": -108, "r²SCAN": -104, "PBEsol": -106}, "η_in_HSE06": 0.72}, {"nucleus": "¹⁷O", "count": 1, "place_Å": "-3.37 -4.73 -2.49", "from_the_nearest_atom_with_the_most_spin_Å": 2.66, "neighbours": "4 In at 2.15 to 2.29 Å", "spin_on_each_atom": {"HSE06": 0.086, "DD-PBE0": 0.09, "r²SCAN": 0.12, "PBEsol": 0.139}, "spin_in_its_sphere_in_HSE06": {"s": 0.002, "p": 0.08}, "isotropic_a_MHz": {"HSE06": -12.4, "DD-PBE0": -11.8, "r²SCAN": -18.0, "PBEsol": -7.05}, "core's_part_of_a_in_HSE06_MHz": 13.2, "axial_b_MHz": {"HSE06": -15.4, "DD-PBE0": -15.9, "r²SCAN": -20.5, "PBEsol": -22.1}, "principal_values_in_HSE06_MHz": [-43.2, 3.16, 2.78], "axis_of_b_in_HSE06": "0.67 0.73 -0.13", "quadrupole_coupling_eQVzz/h_MHz": {"HSE06": -1.26, "DD-PBE0": -1.27, "r²SCAN": -1.36, "PBEsol": -1.44}, "η_in_HSE06": 0.42}], "agreement_between_methods": {"about": "Each is against HSE06. The overlap is 1 − Σ|s − s′|/Σ(|s| + |s′|) over all atoms, and is 1 where their spins are the same. The counts and the mean are over the shells above that have a principal value of 5 MHz or more in HSE06, and the mean is of the changes' sizes, in the principal value whose axis lies nearest to that of HSE06's largest. DD-PBE0 has nearly HSE06's share of exact exchange in this host, so their agreement is little test.", "DD-PBE0": {"overlap_of_the_atoms'_spins": 0.99, "shells_with_the_same_sign_of_a": "7 of 7", "same_strongest_shell": true, "mean_change_in_the_largest_principal_value_percent": 1}, "r²SCAN": {"overlap_of_the_atoms'_spins": 0.88, "shells_with_the_same_sign_of_a": "7 of 7", "same_strongest_shell": true, "mean_change_in_the_largest_principal_value_percent": 14}, "PBEsol": {"overlap_of_the_atoms'_spins": 0.74, "shells_with_the_same_sign_of_a": "7 of 7", "same_strongest_shell": true, "mean_change_in_the_largest_principal_value_percent": 19}}, "host_crystal": {"space_group": "Ia-3", "primitive_cell_Å": ["5.0785 5.0785 5.0785", "5.0785 -5.0785 -5.0785", "-5.0785 5.0785 -5.0785"], "supercell_matrix": [[-1, 1, 0], [-1, -1, -2], [-1, -2, -1]], "nearest_image_Å": 14.4}, "run_times": ["a rough start in PBEsol or PBEsol+U, an HSE06 relaxation, and the couplings in HSE06 and then in the three other methods, in VASP (160 atoms): 6,983 s on 32 vCPUs (Intel Xeon)."]}